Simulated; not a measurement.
{"material": "amorphous Zr₅₇Cu₄₃", "family": "amorphous metals", "design": {"base": "Zr", "second": "Cu", "second_percent": 43, "third": null, "third_percent": 0, "fourth": null, "fourth_percent": 0}, "nominal_atomic_percent": {"Cu": 43.0, "Zr": 57.0}, "method": "The learned potential PET-MAD-S 1.6 cooled 6 melts of about 100 atoms (starting temperature 1700 to 2000 K) at 14 to 16 K/ps, with its pressure corrected to DFT's, to 45% of their starting temperature, and then to 300 K in a few ps. r²SCAN then relaxed each glass's atoms and volume at 0 K. So fast a quench leaves more disorder than a real glass has, and the composition may really crystallise or unmix. VASP then calculated the cells in r²SCAN at one k-point, without spin. A cell counts as relaxed if no force is over 0.15 eV/Å. A learned potential proposes how the ions follow a strain, and directions in which it slides are pinned. That can leave one cell's modulus a fifth too high. The moduli are Voigt's averages, an upper bound. Neighbours are counted within the mean of their solid-angle shells, and their means are over the atoms. The mean bond length averages each kind of bond's median. In the list of neighbours alone, the pairs of Zr with any metal are instead counted up to the first minimum in each pair's radial distribution function, pooled over our metallic glasses: 3.82 Å for Cu–Zr and 4.18 Å for Zr–Zr. Those minima are broad, and cutoffs that were 0.1 Å shorter would lower the count around Zr by 2%. The longest of those pairs needn't touch. The solid-angle shells leave out a large atom's furthest neighbours, so the mean coordination number is under this list's average of 13.2, and the mean bond length is shorter than it would be over this list's pairs. Counts up to those minima weren't in the check against measurements. The formation energy is from the elements' crystals and molecules, whose runs had their own cutoff and k-meshes, with no correction.", "check_against_measurements": {"summary": "Against measurements on amorphous metals, this method's mean error, and its root-mean-square error in a change, were: density 3% high and 9% (31 cases); Young's modulus 9% low and 17% (58 cases, and 2 with no value). Over amorphous materials of all sorts, they were 1% high and 2% for 50 bond lengths, and 1% high and 13% for 53 coordination numbers. No formation energy or thermal conductivity was compared. Magnetisations were compared almost only for alloys rich in Fe, Co and Ni. The spins start parallel, so a dilute alloy can keep a moment here and really be no ferromagnet, as Co₄₅Y₅₅ did, with 0.12 T.", "properties": {"density": {"bar": "missed, with an error in a change of 9%, against a bar of 5.5% and 80% for predicting no change", "least_change_taken_as_resolved": "10%"}, "Young's modulus": {"bar": "missed, with an error in a change of 17% (20% among films), against a bar of 11% and 81% for predicting no change", "least_change_taken_as_resolved": "22%"}}}, "density_g_per_cm3": {"mean": 7.221, "standard_error": 0.007, "cells": 6}, "youngs_modulus_gpa": null, "mean_coordination": {"mean": 12.133, "standard_error": 0.041, "cells": 6}, "mean_bond_length_angstrom": {"mean": 2.954, "standard_error": 0.004, "cells": 6}, "formation_energy_ev_per_atom": {"mean": -0.029, "standard_error": 0.002, "cells": 6}, "reuss_lower_bound_on_youngs_modulus_gpa": null, "neighbours": {"Cu": {"Cu": {"number": 3.333, "median_distance_angstrom": 2.613}, "Zr": {"number": 7.589, "median_distance_angstrom": 2.836}}, "Zr": {"Cu": {"number": 5.725, "median_distance_angstrom": 2.836}, "Zr": {"number": 9.216, "median_distance_angstrom": 3.291}}}, "notes_on_the_results": {"why_null": "Values of youngs_modulus_gpa and reuss_lower_bound_on_youngs_modulus_gpa that aren't known to be sound are left out."}, "run_times": ["melt and quench on the learned potential PET-MAD-S 1.6 (with VASP's single points, to correct its pressure), 6 runs (98 to 102 atoms): 7,192 to 9,088 s each on 4 vCPUs (AMD EPYC).", "r²SCAN relaxation in VASP, 6 runs (98 to 102 atoms): 2,065 to 8,882 s each on 16 vCPUs (AMD EPYC).", "r²SCAN elastic constants in VASP, 6 runs (98 to 102 atoms): 2,104 to 3,742 s each on 16 vCPUs (AMD EPYC)."]}